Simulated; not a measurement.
{"formula": "Zr6CoPd2", "space_group": "P-62m", "property": "electric field gradients and quadrupole couplings", "method": {"name": "r²SCAN", "program": "our DFT code", "known_error": "In our tests on 74 crystals, 83 quadrupole couplings of various elements lay typically 10% from the measured ones, and within 25% four times in five, though small ones can be far off."}, "notes": ["The gradients are for atoms at rest. Vzz is the tensor's principal value of largest size. A coupling is the size of eQVzz/h, for the isotope's tabulated quadrupole moment Q (Stone, IAEA, INDC(NDS)-0833, 2021). A site's number counts its element's sites in the structure's order.", "The gradient at Pd is what is left of large parts that cancel. In our repeats of gradients over 0.3 × 10²¹ V/m² that passed our other checks, our DFT code's and VASP's sizes differed by over a quarter at 3 of 36 sites of Pd and 12 of 55 of Pt.", "The remaining notes are on the crystal's structure and ground state.", "r²SCAN puts the magnetic metals Cr, Fe and Co too low in energy beside many of their compounds, so one that has been made can seem unstable, most of all where that element is among its competing phases."], "caution": "Some of these results are doubtful; see the notes after them.", "values": {"sites": {"Zr1": {"Vzz_1e21_V_per_m2": 2.79, "asymmetry": 0.42, "isotope": "91Zr", "quadrupole_coupling_size_MHz": 11.9, "highest_NQR_line_MHz": 3.45}, "Zr2": {"Vzz_1e21_V_per_m2": 3.89, "asymmetry": 0.02, "isotope": "91Zr", "quadrupole_coupling_size_MHz": 16.5, "highest_NQR_line_MHz": 4.96}, "Co": {"Vzz_1e21_V_per_m2": 5.81, "asymmetry": 0.0, "Vzz_axis": "along c", "isotope": "59Co", "quadrupole_coupling_size_MHz": 59.0, "highest_NQR_line_MHz": 12.7}, "Pd": {"Vzz_1e21_V_per_m2": 6.3, "asymmetry": 0.0, "isotope": "105Pd", "quadrupole_coupling_size_MHz": 101, "highest_NQR_line_MHz": 30.2}}}, "structure": {"cell": {"a": 7.808, "c": 3.339}, "sites": [["Zr", "3f", 0.4077, 0, 0], ["Zr", "3g", 0.758, 0, 0.5], ["Co", "1a", 0, 0, 0], ["Pd", "2d", "1/3", "2/3", 0.5]], "relaxed_in": "r²SCAN", "starting_structure": "a calculated one from the Alexandria database"}, "ground_state": {"method": "r²SCAN", "program": "our DFT code", "energy_above_hull_meV_per_atom": 72, "magnetic_order": "none"}, "notes_on_the_results": {"notes": ["By Löwdin's projections, Co's d orbitals hold 7.92 electrons, and dxy + dx²−y² − (dxz + dyz)/2 − dz² is +0.02, with z along the axis of Vzz. These counts move charge from anions to cations, so they compare only between sites with like neighbours, and to about 0.03 electron. A positive imbalance makes Vzz more positive, but uneven p orbitals, which aren't counted, often outweigh it.", "At Zr1, Zr2 and Pd, a coarser mesh of k-points may change the gradient by up to a quarter, or by 0.04 × 10²¹ V/m² where it is small."]}, "run_times": {"this_property": ["Our DFT code, r²SCAN single point with electric field gradients (9 atoms, 2,904 k-points): 29 s on 16 vCPUs (AMD EPYC).", "Our DFT code, r²SCAN single point with electric field gradients (9 atoms, 1,216 k-points): 32 s on 4 vCPUs (AMD EPYC).", "Our DFT code, r²SCAN single point (9 atoms, 735 k-points): 34 s on 4 vCPUs (AMD EPYC).", "Together these used 12 vCPU-minutes."]}}